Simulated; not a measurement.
{"formula": "Mn2InCr3Se8", "space_group": "R-3m", "property": "surface energy and band edges", "of": {"face": "(0 0 0 1)", "termination": "half a plane of In, with Mn at 0.77 Å beneath it as cut"}, "method": {"name": "r²SCAN on a slab, with HSE06 for the band edges that are marked so", "program": "dft", "known_error": "Magnets with a gap are untested, and on ten faces of other crystals ionisation energies were on average 0.8 eV too low in r²SCAN and 0.4 eV off in HSE06, and up to 1.7 and 1.1 too low."}, "notes": ["Those differ slightly, which adds to the error of any difference between the runs, and can by itself fail a check.", "The slab was started in the crystal's magnetic order, and no other was tried at the face.", "The band edges given are the crystal's own.", "The surface stress is rough: in our test on one face of a metal, it went from 0.8 to 1.9 N/m with the mesh and the thickness.", "The moments are sizes, for each element's outermost atoms, however deep those lie. Each is within a sphere whose radius is about 0.4 of its atom's shortest bond, so a change in that bond at the face changes the value by that alone.", "The cut leaves half of one plane on each side, and a face that ends in a whole plane can have very different values.", "The cut breaks 6.0 In–Se (2.71 Å) and 4.0 Mn–Se (2.55 Å) bonds per nm², for the two new faces together.", "The slab's atoms weren't shaken in DFT, so any distortion that orders the orbitals at the face may have been missed. In our tests with a U on six faces whose ions have a choice of orbitals, shaking lowered two surface energies, by 12 and 23%.", "The slab is bare and stoichiometric. A learned potential (PET-OMat) chose its cut and starting positions, from which r²SCAN relaxed it, with its middle held. A reconstruction may have been missed.", "The remaining notes are on the crystal's structure and ground state.", "r²SCAN can choose the wrong magnetic order, or give one to a crystal that really has none."], "caution": "Some of these results are doubtful; see the notes after them.", "values": {"surface_energy_J_per_m2": 0.53, "ionisation_energy_eV": 5.45, "electron_affinity_eV": 4.99, "ionisation_energy_hse06_eV": 5.67, "electron_affinity_hse06_eV": 4.71, "work_function_eV": 5.17, "gap_at_face_eV": 0.0, "tensile_surface_stress_averaged_over_directions_N_per_m": 1.1, "outer_atoms_move_out_from_slab_middle_A": {"In": 0.07}, "moment_within_spheres_of_topmost_atoms_μB": {"Mn": 4.11, "Cr": 3.01}, "their_moment_within_spheres_in_the_crystal_μB": {"Mn": 4.25, "Cr": 3.05}}, "structure": {"cell": {"a": 7.613, "c": 18.903}, "sites": [["Mn", "6c", 0, 0, 0.3738], ["In", "3a", 0, 0, 0], ["Cr", "9d", 0.5, 0, 0.5], ["Se", "6c", 0, 0, 0.239], ["Se", "18h", 0.1578, 0.8422, 0.0922]], "relaxed_in": "r²SCAN", "starting_structure": "a calculated one, made by putting other elements into a structure from the Materials Project or the Crystallography Open Database and relaxing it with the learned potential PET-OMat", "slab": {"atoms": 84, "thickness_A": 18.9, "surface_cell": {"a": 7.61, "b": 13.19, "gamma": 90.0}}}, "ground_state": {"method": "r²SCAN", "program": "dft", "energy_above_hull_meV_per_atom": 19, "magnetic_order": "ferromagnetic"}, "notes_on_the_results": {"notes": ["Relaxing moves Mn atoms by up to 1.8 Å, so the values are of a face that has rearranged, and may no longer end as it was cut.", "The slab has no gap. That may be because its faces have states of their own, but also because its d or f electrons have filled other orbitals than in the crystal, so all its values are doubtful.", "HSE06 was run on a mesh that is coarse for a slab with no gap, so its band edges are less sure.", "The remaining notes are on the crystal's structure and ground state.", "The gap depends on the magnetic order: on the k-points of the final runs in r²SCAN, an order with opposed spins at +2.7 meV per Mn or Cr atom has a gap about 0.5 eV wider than the given order's.", "Without a U, the gap in r²SCAN of a compound with moments on an open d shell can be several times too narrow."]}, "run_times": {"this_property": ["The learned potential PET-OMat, first guess at the structure, which DFT may not use (14 atoms): 11 s on 4 vCPUs (AMD EPYC).", "The learned potential PET-OMat, screening and relaxations of candidate slabs, 4 runs (at most 96 atoms): from 68 s (1 face) to 5.7 min (13 faces) on 16 vCPUs, summing to 10 min.", "r²SCAN relaxation in a fixed cell, 6 runs (spin-polarised, cell with vacuum): from 95 s (56 atoms, 6 k-points, 9 steps) to 8.9 min (84 atoms, 15 k-points, 5 steps) on 16 vCPUs, summing to 32 min.", "r²SCAN relaxation in a fixed cell, 2 runs (56 atoms, spin-polarised, cell with vacuum): 10 s (15 k-points, 5 steps) and 10 s (9 k-points, 6 steps) on one H100 GPU.", "r²SCAN single point, 3 runs (spin-polarised): from 8 s (14 atoms, 768 k-points) to 15 s (56 atoms, 64 k-points, cell with vacuum) on one H100 GPU, summing to 33 s.", "r²SCAN single point, 16 runs (spin-polarised): from 24 s (14 atoms, 176 k-points) to 24 min (84 atoms, 64 k-points, cell with vacuum) on 16 vCPUs, summing to 86 min.", "r²SCAN single point, 2 runs (14 atoms, spin-polarised): 93 s (128 k-points) and 1.8 min (112 k-points) on 4 vCPUs (Intel Xeon).", "HSE06 single point with band energies (14 atoms, 3×3×3 k-mesh, bands at 5 k-points, spin-polarised): 50 s on 16 vCPUs (AMD EPYC).", "PBEsol+U single point, 6 runs (14 atoms, 2×2×2 k-mesh, spin-polarised): 6 to 21 s each on 4 vCPUs, summing to 67 s.", "PBEsol+U search for the lowest filling of the orbitals (14 atoms, 2×2×2 k-mesh, spin-polarised, light settings): 4.4 min on 4 vCPUs (Intel Xeon 6975P-C).", "HSE06 single point with band energies (14 atoms, 3×3×3 k-mesh, bands at 5 k-points, spin-polarised): 2.7 min on 16 vCPUs (AMD EPYC).", "r²SCAN single point with band energies, 2 runs (14 atoms, bands at 1 k-point, spin-polarised): 20 s (3×3×3 k-mesh) and 43 s (4×4×4 k-mesh) on 4 vCPUs (Intel Xeon).", "r²SCAN single point with band energies (112 atoms, 8 k-points, bands at 10 k-points, spin-polarised, cell with vacuum): 16 min on 16 vCPUs (Intel Xeon).", "HSE06 single point, 2 runs (spin-polarised, cell with vacuum): 17 min (56 atoms, 6 k-points) and 19 min (70 atoms, 3 k-points) on 16 vCPUs.", "HSE06 single point (56 atoms, 9 k-points, spin-polarised, cell with vacuum): 16 min on 32 vCPUs (Intel Xeon).", "Together these used 58 vCPU-hours and 53 s of an H100.", "These runs were for 5 cuts of its faces together."]}}